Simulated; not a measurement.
{"formula": "Na2UV2O6", "space_group": "C2/m", "property": "effective masses", "method": {"name": "r²SCAN+U without spin–orbit coupling or phonons, as the bare bands' conductivity masses, averaged over each edge's carriers at 300 K", "program": "The DFT code and BoltzTraP2 26.3.1", "known_error": "We have no test on magnets or on f bands, whose masses depend strongly on the functional and the U."}, "notes": ["A carrier's mass is the harmonic mean over directions.", "The distance to the next band is the least at one k-point, among the states within 0.1 eV of the edge.", "A density-of-states mass is that of one band with both spins which would hold as many carriers.", "The moments are held in their order, which a real crystal may have lost at 300 K. Another order, even of nearly the same energy, can halve or double a heavy mass.", "Values are capped at 50 mₑ. A heavier mass is only rough, and the interpolation's noise can make it far too light.", "These masses can depend strongly on the U, and with the same U two codes differed by a quarter in one of our tests. Real carriers in such a crystal may hop as small polarons, which are left out.", "In reality an actinide's 5f bands are much changed by spin–orbit coupling and by correlation, which are left out, so the figures for any edge that is made of them are only a rough guide.", "Coordinates of k are in the reciprocal axes of the conventional cell.", "The remaining notes are on the crystal's structure and ground state.", "The ground state's moments on uranium are the spins alone, without the orbital moments that spin–orbit coupling brings. The real moments on uranium, and their order, may be quite different, or they may vanish.", "In our tests on oxides, the gap in r²SCAN with a U missed measured ones by 0.5 eV on average, and was about as often too wide as too narrow.", "r²SCAN+U can choose the wrong magnetic order, or give one to a crystal that really has none."], "caution": "Some of these results are doubtful; see the notes after them.", "structure": {"cell": {"a": 5.533, "b": 9.335, "c": 5.884, "beta": 110.29}, "sites": [["Na", "4g", 0, 0.1797, 0], ["U", "2c", 0, 0, 0.5], ["V", "4h", 0, 0.3415, 0.5], ["O", "4i", 0.2604, 0, 0.2936], ["O", "8j", 0.2329, 0.1772, 0.6923]], "relaxed_in": "r²SCAN+U (U = 1 eV on uranium and 1 eV on V)", "starting_structure": "a calculated one from the Alexandria database"}, "values": {"electron_mass_mₑ": 2.5, "electron_masses_by_direction_mₑ": {"along b": 0.89, "at 8° from [101]": 21, "at 4° from [10−1]": "over 50"}, "electron_density_of_states_mass_mₑ": 5.9, "effective_density_of_conduction_states_at_300_K_per_cm3": 3.6e+20, "conduction_bottom_at": "near k = (0.36, 0, −0.34)", "distance_to_the_next_conduction_band_of_its_spin_eV": 1.22, "distance_to_the_conduction_bottom_of_the_other_spin_eV": 1.31, "hole_mass_mₑ": 2.5, "hole_masses_by_direction_mₑ": {"along b": 0.95, "at 14° from [101]": 8.0, "at 10° from [10−1]": 32}, "hole_density_of_states_mass_mₑ": 4.4, "effective_density_of_valence_states_at_300_K_per_cm3": 2.3e+20, "valence_top_at": "zone-boundary point k = (0, 0, 0.5)", "distance_to_the_next_valence_band_of_its_spin_eV": 0.44, "distance_to_the_valence_top_of_the_other_spin_eV": 2.69}, "ground_state": {"method": "r²SCAN+U", "program": "dft", "energy_above_hull_meV_per_atom": 105, "magnetic_order": "ferromagnetic", "kind_of_order_is_decided_in_this_method": false}, "notes_on_the_results": {"notes": ["Electrons, whose edge lies at a point near k = (0.36, 0, −0.34): 0.89 mₑ along b, 21.3 at 8° from [101] and 79 at 4° from [10−1], with a harmonic mean of 2.53. Their density-of-states mass, that of one band with both spins which would hold as many carriers as all their valleys do, is 5.87 mₑ. At the edge's own wavevector, the next band of its spin lies 1.35 eV higher. Among the states within 0.1 eV of the edge, that vertical distance falls to about 1.22 eV. The other spin's edge lies about 1.31 eV higher.", "HSE06 puts the conduction bottom at Γ, so the electrons' masses may differ from these.", "The gap of these bands, 0.38 eV, is well under HSE06's, 0.97, so their edges may be other states than the real ones, or have other shapes.", "The real crystal may be a metal, without these band edges.", "The remaining notes are on the crystal's structure and ground state.", "The magnetic order is undecided, since the lowest states are too close to rank with confidence."]}, "run_times": {"this_property": ["r²SCAN+U single point with band energies, 6 runs (11 atoms, 256 k-points, spin-polarised): from 18 s (bands at 320 k-points) to 67 s (bands at 253 k-points) on 16 vCPUs, summing to 4.3 min.", "BoltzTraP2, band interpolation and Boltzmann transport (11 atoms, 2 bands, 623 irreducible k-points): 9 s on 4 vCPUs (AMD EPYC).", "Together these used 70 vCPU-minutes."]}}